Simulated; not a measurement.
{"case": "Bi in place of As at the interface of AlAs on GaAs(001)", "method": "The results below are calculated by density functional theory, and not measured. Each follows the name of its functional. The learned potential PET-MAD relaxed 72 starting structures. From its lowest and displacements of the best, r²SCAN in our DFT code (PAW, 500 eV, Gaussian smearing of 0.1 eV) relaxed 18 to 0.02 eV/Å on a shifted 3×3 k-mesh, and gave the listed sites' values on 7×7. The cell keeps the clean superlattice's size. HSE06, also in our DFT code, ran on the whole cell at r²SCAN's structures. Its value is its difference from r²SCAN on 2×2, added to r²SCAN's. Taking that on 2×2 with another shift instead moves the energies and shifts that are given by up to 0.01 eV. Band edges are the bulk crystal's in the same functional, placed in the cell by the potential at its atoms. For the lower density, only each region's lowest site, and any undistorted rival of a distorted one, were relaxed again by r²SCAN in a wider cell, with spin where they had it and values on 4×4. The meshes leave a change of under about 0.03 eV between the densities unresolved. A site has spin only where a moment is given. Nothing has spin–orbit coupling.", "check_against_measurements": "Eight partition energies, of B, P and As between Si or Ge and SiGe and of Be and Zn at junctions on GaAs and InP, were compared with values worked out from measured concentrations, after scaling to the measured alloy where that differed. r²SCAN had the preferred side right in all eight and missed them by 0.05 eV (root mean square), and HSE06 by 0.07 eV, against 0.12 eV for guessing no preference. Arsenic was tested only against Ge, and the values on Si are means over two ordered alloys, of which that with 25% Ge gave P no preference. No measurement tested the segregation energies to the interface itself, the shifts, the offsets, any interstitial, any other dopant or host, or any other sort of junction.", "numerical_checks": "In 13 cases at such junctions, r²SCAN single points in VASP came within 0.02 eV of our DFT code's for one segregation energy each and any shift, and a finer k-mesh moved those by up to 0.02 eV. A longer search found no lower site for that energy. In eight more, with Li, Na, Cu, Br, Tl, Pb, Sc and Cd, r²SCAN in VASP came within 0.03 eV.", "limits": "This is one ordered interface at 0 K, with one dopant atom in each cell. It has no steps, dislocations, vacancies, clusters or second phases, which can dominate a real sample, and nothing tests whether so much of the dopant would dissolve.", "interface": "Calculated figures here are r²SCAN's, unless another method is named. The cell is a coherent (001) superlattice of 28 Å of GaAs and 28 Å of AlAs, in the zinc-blende structure, at r²SCAN's lattice constant of GaAs (a = 5.667 Å). The AlAs is compressed by 0.2% in the plane. The two crystals share a plane of As at each interface, which is counted with the crystal below it. The atoms and the period were relaxed in r²SCAN from the ideal lattice's sites. No intermixed or stepped interface was tried, and there are no dislocations.", "definitions": "The segregation energy is that of the cell with Bi on the lowest site found at the interface, less that with it on the lowest found in one side's interior, both in place of As. It is negative where the dopant prefers the interface, which reaches from about 3.6 Å under the boundary to 3.6 Å over it. The boundary is the height at which GaAs, below, meets AlAs. The energies in sites count from that lowest site at the interface. Every cell is neutral and has one dopant, so in an interior too the dopants form a sheet. Its carriers can pass to the other side, 1 to 2 nm away, so that reference isn't a bulk crystal's at a set Fermi level. The shift is the rise that the dopant gives to the bands of AlAs against those of GaAs, from the electrostatic potential at each side's deep atoms, followed along its slope to the boundary. Only one of the cell's two interfaces is doped. An offset is the edge of AlAs less that of GaAs. It wasn't tried in place of Ga or Al or as an interstitial, where it may lie lower.", "dopant_density_in_1e14_per_cm2": 1.56, "segregation_energy_eV": {"from the interior of GaAs": {"r2SCAN": 0.01, "HSE06": 0.0}, "from the interior of AlAs": {"r2SCAN": -0.38, "HSE06": -0.33}}, "band_offset_shift_eV": {"r2SCAN": 0.0, "HSE06": 0.0}, "lowest_site_at_the_interface": {"relaxed_in": "r2SCAN", "place": "the third atomic layer of GaAs", "sort": "in place of As", "height_over_the_boundary_A": -2.8, "neighbours": "4 Ga at 2.63 Å", "replaces_atom": 69}, "partition_energy_eV": {"inside AlAs less inside GaAs": {"r2SCAN": 0.39, "HSE06": 0.33}}, "band_offsets_eV": {"r2SCAN": {"clean": {"valence": -0.5, "conduction": 0.34}, "doped": {"valence": -0.5, "conduction": 0.34}}, "HSE06": {"clean": {"valence": -0.5, "conduction": 0.22}, "doped": {"valence": -0.5, "conduction": 0.22}}}, "at_a_lower_density_in_r2SCAN": {"dopant_density_in_1e14_per_cm2": 0.78, "segregation_energy_eV": {"from the interior of GaAs": 0.0, "from the interior of AlAs": -0.38}, "band_offset_shift_eV": 0.0, "neighbours_at_the_interface": "4 Ga at 2.64 Å"}, "sites": [{"relaxed_in": "r2SCAN", "place": "the interior of GaAs", "sort": "in place of As", "height_over_the_boundary_A": -14.2, "neighbours": "4 Ga at 2.63 Å", "replaces_atom": 37, "counts_as_the_interface": false, "energy_eV": {"r2SCAN": -0.01, "HSE06": 0.0}}, {"relaxed_in": "r2SCAN", "place": "the seventh atomic layer of GaAs", "sort": "in place of As", "height_over_the_boundary_A": -8.5, "neighbours": "4 Ga at 2.63 Å", "replaces_atom": 53, "counts_as_the_interface": false, "energy_eV": {"r2SCAN": -0.01}}, {"relaxed_in": "r2SCAN", "place": "the third atomic layer of GaAs", "sort": "in place of As", "height_over_the_boundary_A": -2.8, "neighbours": "4 Ga at 2.63 Å", "replaces_atom": 69, "counts_as_the_interface": true, "energy_eV": {"r2SCAN": 0.0, "HSE06": 0.0}, "band_offset_shift_eV": {"r2SCAN": 0.0, "HSE06": 0.0}}, {"relaxed_in": "r2SCAN", "place": "the first atomic layer of GaAs", "sort": "in place of As", "height_over_the_boundary_A": 0.0, "neighbours": "2 Ga at 2.63 Å and 2 Al at 2.64 Å", "replaces_atom": 77, "counts_as_the_interface": true, "energy_eV": {"r2SCAN": 0.19}, "band_offset_shift_eV": {"r2SCAN": -0.02}}, {"relaxed_in": "r2SCAN", "place": "the second atomic layer of AlAs", "sort": "in place of As", "height_over_the_boundary_A": 2.8, "neighbours": "4 Al at 2.64 Å", "replaces_atom": 85, "counts_as_the_interface": true, "energy_eV": {"r2SCAN": 0.37}, "band_offset_shift_eV": {"r2SCAN": 0.0}}, {"relaxed_in": "r2SCAN", "place": "the interior of AlAs", "sort": "in place of As", "height_over_the_boundary_A": 14.2, "neighbours": "4 Al at 2.64 Å", "replaces_atom": 117, "counts_as_the_interface": false, "energy_eV": {"r2SCAN": 0.38, "HSE06": 0.33}}], "change_in_an_electrons_potential_energy": {"about": "In r²SCAN, with the dopant on that lowest site: the median over the other atoms in slices of 4 Å, against the deep atoms of GaAs.", "height_over_the_boundary_A": [-25, -22, -18, -14, -10, -6, -2, 1, 6, 10, 14, 18, 22, 26, 28], "eV": [0.0, 0.0, 0.0, 0.0, 0.0, -0.01, 0.01, -0.01, 0.0, 0.0, 0.0, 0.0, 0.0, 0.0, 0.0]}, "structures": {"about": "Cartesian positions in Å, both relaxed in r²SCAN. The doped one has the lowest site at the interface, and began from PET-MAD's relaxed structure. Atoms count from 1.", "cell": [[8.0147, 0.0, 0.0], [0.0, 8.0147, 0.0], [0.0, 0.0, 56.7718]], "boundary_z": 27.62, "clean": ["Ga -0.001 -0.002 0.704", "Ga -0.001 4.006 0.704", "Ga 4.006 -0.002 0.704", "Ga 4.007 4.006 0.704", "As 2.003 -0.002 2.121", "As 2.003 4.005 2.121", "As 6.010 -0.002 2.120", "As 6.010 4.005 2.121", "Ga 2.002 2.001 3.537", "Ga 2.002 6.009 3.536", "Ga 6.009 2.002 3.537", "Ga 6.010 6.009 3.536", "As -0.002 2.002 4.952", "As -0.002 6.009 4.953", "As 4.005 2.003 4.953", "As 4.006 6.010 4.952", "Ga -0.002 -0.002 6.369", "Ga -0.003 4.005 6.369", "Ga 4.004 -0.001 6.369", "Ga 4.004 4.007 6.369", "As 2.001 0.000 7.786", "As 2.001 4.007 7.786", "As 6.008 0.000 7.785", "As 6.008 4.008 7.785", "Ga 1.999 2.004 9.203", "Ga 2.000 6.011 9.202", "Ga 6.006 2.004 9.202", "Ga 6.007 6.011 9.202", "As -0.005 2.006 10.618", "As -0.004 6.013 10.618", "As 4.003 2.006 10.619", "As 4.004 6.014 10.618", "Ga -0.006 0.002 12.034", "Ga -0.006 4.010 12.035", "Ga 4.001 0.003 12.035", "Ga 4.001 4.011 12.035", "As 1.997 0.006 13.452", "As 1.998 4.013 13.452", "As 6.005 0.006 13.451", "As 6.005 4.013 13.451", "Ga 1.996 2.009 14.869", "Ga 1.997 6.017 14.868", "Ga 6.003 2.010 14.867", "Ga 6.005 6.017 14.868", "As -0.009 2.012 16.284", "As -0.007 6.018 16.284", "As 4.000 2.010 16.284", "As 4.001 6.019 16.284", "Ga -0.007 0.007 17.700", "Ga -0.007 4.015 17.701", "Ga 4.000 0.007 17.702", "Ga 4.000 4.014 17.700", "As 1.996 0.008 19.118", "As 1.997 4.015 19.118", "As 6.005 0.008 19.117", "As 6.003 4.016 19.117", "Ga 1.999 2.011 20.534", "Ga 1.999 6.019 20.534", "Ga 6.005 2.012 20.533", "Ga 6.006 6.020 20.534", "As -0.005 2.010 21.950", "As -0.005 6.018 21.950", "As 4.003 2.010 21.950", "As 4.003 6.017 21.951", "Ga -0.002 0.006 23.367", "Ga -0.002 4.014 23.366", "Ga 4.005 0.006 23.367", "Ga 4.005 4.013 23.367", "As 2.002 0.004 24.782", "As 2.001 4.011 24.782", "As 6.009 0.003 24.782", "As 6.009 4.012 24.782", "Ga 2.006 2.007 26.199", "Ga 2.006 6.014 26.198", "Ga 6.014 2.007 26.198", "Ga 6.013 6.014 26.199", "As 0.002 2.005 27.621", "As 0.003 6.012 27.620", "As 4.010 2.005 27.621", "As 4.009 6.013 27.621", "Al 0.005 0.001 29.037", "Al 0.005 4.009 29.037", "Al 4.012 0.001 29.038", "Al 4.012 4.008 29.037", "As 2.008 -0.002 30.459", "As 2.008 4.005 30.459", "As 6.016 -0.002 30.459", "As 6.016 4.006 30.459", "Al 2.010 2.001 31.881", "Al 2.010 6.008 31.881", "Al 6.017 2.002 31.881", "Al 6.017 6.009 31.881", "As 0.006 2.000 33.304", "As 0.006 6.007 33.303", "As 4.014 1.999 33.304", "As 4.014 6.007 33.304", "Al 0.007 -0.004 34.725", "Al 0.006 4.004 34.726", "Al 4.014 -0.004 34.726", "Al 4.013 4.003 34.726", "As 2.010 -0.005 36.148", "As 2.010 4.002 36.148", "As 6.018 -0.005 36.148", "As 6.017 4.002 36.148", "Al 2.009 1.999 37.570", "Al 2.009 6.006 37.570", "Al 6.017 1.998 37.570", "Al 6.016 6.006 37.570", "As 0.005 1.999 38.992", "As 0.005 6.006 38.992", "As 4.013 1.999 38.992", "As 4.012 6.006 38.992", "Al 0.003 -0.005 40.415", "Al 0.003 4.003 40.414", "Al 4.011 -0.005 40.414", "Al 4.011 4.002 40.414", "As 2.007 -0.004 41.837", "As 2.007 4.003 41.836", "As 6.014 -0.004 41.837", "As 6.014 4.003 41.836", "Al 2.005 1.999 43.259", "Al 2.005 6.006 43.259", "Al 6.012 2.000 43.259", "Al 6.012 6.007 43.259", "As 0.001 2.001 44.681", "As 0.001 6.008 44.681", "As 4.009 2.000 44.681", "As 4.009 6.008 44.681", "Al -0.001 -0.003 46.103", "Al -0.001 4.005 46.103", "Al 4.007 -0.003 46.103", "Al 4.007 4.004 46.103", "As 2.002 -0.001 47.525", "As 2.003 4.005 47.525", "As 6.011 -0.002 47.526", "As 6.010 4.006 47.525", "Al 2.002 2.002 48.948", "Al 2.002 6.009 48.947", "Al 6.009 2.002 48.948", "Al 6.010 6.010 48.948", "As -0.002 2.003 50.370", "As -0.001 6.010 50.370", "As 4.006 2.003 50.370", "As 4.006 6.010 50.370", "Al -0.001 -0.001 51.793", "Al -0.001 4.007 51.792", "Al 4.006 -0.001 51.792", "Al 4.006 4.007 51.792", "As 2.002 -0.001 53.215", "As 2.002 4.007 53.215", "As 6.009 -0.001 53.215", "As 6.010 4.006 53.215", "Al 2.002 2.003 54.637", "Al 2.002 6.010 54.637", "Al 6.010 2.003 54.637", "Al 6.010 6.010 54.637", "As -0.002 2.002 56.054", "As -0.001 6.009 56.054", "As 4.006 2.002 56.054", "As 4.006 6.010 56.054"], "doped": ["Ga -0.005 0.011 0.694", "Ga -0.005 4.019 0.695", "Ga 4.003 0.011 0.694", "Ga 4.003 4.019 0.695", "As 1.999 0.011 2.107", "As 1.999 4.019 2.108", "As 6.006 0.011 2.108", "As 6.006 4.019 2.108", "Ga 1.998 2.015 3.520", "Ga 1.998 6.023 3.520", "Ga 6.006 2.015 3.521", "Ga 6.006 6.023 3.520", "As -0.005 2.015 4.933", "As -0.005 6.023 4.933", "As 4.002 2.015 4.933", "As 4.002 6.023 4.933", "Ga -0.006 0.011 6.347", "Ga -0.005 4.019 6.346", "Ga 4.001 0.011 6.347", "Ga 4.001 4.019 6.346", "As 1.998 0.012 7.761", "As 1.998 4.019 7.760", "As 6.005 0.012 7.760", "As 6.005 4.019 7.757", "Ga 1.997 2.016 9.174", "Ga 1.997 6.022 9.174", "Ga 6.005 2.017 9.171", "Ga 6.004 6.021 9.171", "As -0.008 2.017 10.586", "As -0.008 6.021 10.586", "As 4.002 2.017 10.586", "As 4.002 6.021 10.586", "Ga -0.010 0.012 11.996", "Ga -0.008 4.019 12.002", "Ga 4.003 0.012 11.996", "Ga 4.001 4.019 12.002", "As 1.997 0.012 13.401", "As 1.997 4.019 13.415", "As 6.004 0.011 13.414", "As 6.004 4.019 13.419", "Ga 1.996 2.008 14.819", "Ga 1.996 6.030 14.819", "Ga 6.003 2.013 14.831", "Ga 6.003 6.024 14.831", "As -0.001 2.008 16.238", "As -0.001 6.030 16.238", "As 3.993 2.007 16.238", "As 3.993 6.029 16.238", "Ga -0.007 0.011 17.666", "Ga 0.010 4.019 17.637", "Ga 4.000 0.011 17.666", "Ga 3.982 4.018 17.637", "As 1.997 0.010 19.088", "As 1.996 4.018 19.080", "As 6.005 0.010 19.082", "As 6.004 4.018 19.008", "Ga 1.998 2.015 20.505", "Ga 1.999 6.020 20.505", "Ga 6.006 2.054 20.450", "Ga 6.005 5.982 20.451", "As -0.032 2.043 21.893", "As -0.032 5.990 21.892", "As 4.030 2.043 21.891", "As 4.029 5.991 21.894", "Ga -0.130 0.008 23.244", "Ga -0.011 4.017 23.367", "Ga 4.128 0.011 23.245", "Ga 4.008 4.016 23.368", "Bi 1.999 0.011 24.787", "As 1.999 4.013 24.799", "As 6.007 0.008 24.786", "As 6.006 4.017 24.792", "Ga 2.002 2.133 26.341", "Ga 2.004 5.899 26.333", "Ga 6.011 2.018 26.216", "Ga 6.006 6.014 26.219", "As -0.033 2.038 27.698", "As -0.032 5.997 27.692", "As 4.038 2.038 27.696", "As 4.034 5.995 27.698", "Al -0.003 0.007 29.085", "Al -0.036 4.020 29.134", "Al 4.010 0.010 29.086", "Al 4.043 4.015 29.137", "As 2.003 0.010 30.504", "As 2.003 4.017 30.512", "As 6.010 0.009 30.515", "As 6.011 4.017 30.581", "Al 2.004 2.012 31.933", "Al 2.005 6.022 31.933", "Al 6.011 1.998 31.960", "Al 6.011 6.036 31.960", "As 0.008 2.008 33.364", "As 0.008 6.027 33.364", "As 4.001 2.008 33.365", "As 4.001 6.027 33.365", "Al 0.007 0.010 34.787", "Al 0.002 4.017 34.777", "Al 4.001 0.010 34.788", "Al 4.006 4.018 34.777", "As 2.004 0.010 36.210", "As 2.004 4.018 36.199", "As 6.012 0.010 36.198", "As 6.011 4.018 36.194", "Al 2.003 2.017 37.621", "Al 2.003 6.019 37.621", "Al 6.011 2.015 37.615", "Al 6.011 6.020 37.615", "As -0.002 2.015 39.036", "As -0.002 6.020 39.036", "As 4.008 2.015 39.036", "As 4.008 6.020 39.036", "Al -0.002 0.010 40.453", "Al -0.002 4.018 40.455", "Al 4.007 0.010 40.453", "Al 4.007 4.018 40.455", "As 2.003 0.010 41.871", "As 2.003 4.018 41.872", "As 6.010 0.010 41.872", "As 6.010 4.018 41.874", "Al 2.002 2.014 43.289", "Al 2.002 6.022 43.289", "Al 6.009 2.014 43.291", "Al 6.009 6.022 43.291", "As -0.002 2.014 44.708", "As -0.002 6.022 44.708", "As 4.005 2.014 44.708", "As 4.005 6.022 44.708", "Al -0.002 0.010 46.126", "Al -0.002 4.018 46.126", "Al 4.005 0.010 46.126", "Al 4.005 4.018 46.126", "As 2.001 0.011 47.545", "As 2.001 4.018 47.544", "As 6.008 0.011 47.544", "As 6.008 4.018 47.544", "Al 2.000 2.014 48.962", "Al 2.000 6.022 48.962", "Al 6.008 2.014 48.962", "Al 6.008 6.022 48.962", "As -0.003 2.014 50.380", "As -0.003 6.022 50.380", "As 4.004 2.014 50.380", "As 4.004 6.022 50.380", "Al -0.004 0.011 51.799", "Al -0.004 4.018 51.799", "Al 4.004 0.011 51.799", "Al 4.004 4.018 51.799", "As 2.000 0.011 53.217", "As 2.000 4.018 53.217", "As 6.007 0.011 53.217", "As 6.007 4.018 53.217", "Al 2.000 2.015 54.635", "Al 1.999 6.022 54.635", "Al 6.007 2.015 54.635", "Al 6.007 6.022 54.635", "As -0.004 2.015 56.048", "As -0.004 6.022 56.048", "As 4.003 2.015 56.048", "As 4.003 6.022 56.048"]}, "run_times": ["r²SCAN relaxation in our DFT code, 19 runs (160 atoms): 205 to 535 s each on 16 vCPUs (AMD EPYC).", "search of the dopant's sites with the learned potential PET-MAD (160 atoms): 167 s on 16 vCPUs (AMD EPYC).", "r²SCAN single point in our DFT code, 7 runs (160 atoms): 349 to 515 s each on 32 vCPUs (AMD EPYC, Intel Xeon).", "HSE06 single point in our DFT code (160 atoms): 223 s on 60 vCPUs (Intel Xeon).", "HSE06 single point in our DFT code, 7 runs (160 atoms): 134 to 292 s each on 32 vCPUs (AMD EPYC).", "r²SCAN single point in our DFT code, 8 runs (160 atoms): 58 to 103 s each on 16 vCPUs (AMD EPYC, Intel Xeon).", "r²SCAN relaxation in our DFT code, 4 runs (320 atoms): 137 to 370 s each on 32 vCPUs (AMD EPYC).", "r²SCAN single point in our DFT code, 4 runs (320 atoms): 325 to 652 s each on 60 vCPUs (AMD EPYC, Intel Xeon).", "r²SCAN band edges of a bulk crystal in our DFT code, 4 runs (2 atoms): 2 to 7 s each on 16 vCPUs (AMD EPYC).", "HSE06 band edges of a bulk crystal in our DFT code, 2 runs (2 atoms): 8 to 9 s each on 16 vCPUs (AMD EPYC)."]}